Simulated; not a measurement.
{"formula": "Ti4Ni2O", "space_group": "Fd-3m", "property": "relaxed structure and ground state", "method": {"name": "vdW-DF-cx", "program": "VASP 6.6.1", "in_general": "The crystal is relaxed with density functional theory in VASP, a plane-wave PAW code, using vdW-DF-cx, a nonlocal van der Waals functional, with spin. DFT starts from a learned potential's guess (PET-MAD or PET-OMat) where that lies near the starting structure, and from the starting structure too where the guess goes far. A few collinear magnetic orders are tried wherever a moment survives, and the relaxation keeps the starting symmetry unless such an order lowers it. All this is at 0 K, for perfectly ordered crystals, without zero-point energy, spin–orbit coupling or a Hubbard U. VASP gives the energies, forces and stresses, and our own optimiser moves the atoms and the cell, with the stress corrected for the finite cutoff."}, "values": {"volume_Å3_per_atom": 12.55, "density_g_per_cm3": 6.14, "formation_energy_eV_per_atom": -1.135, "band_gap_eV": 0.0, "magnetic_order": "ferromagnetic", "net_spin_moment_μB_per_formula_unit": 0.38, "largest_atomic_spin_moment_μB": 0.06}, "structure": {"origin_choice": 2, "cell": {"a": 11.202}, "sites": [["Ti", "16c", 0, 0, 0], ["Ti", "48f", 0.4422, 0.125, 0.125], ["Ni", "32e", 0.2117, 0.2117, 0.2117], ["O", "16d", 0.5, 0.5, 0.5]], "relaxed_in": "vdW-DF-cx", "starting_structure": "a measured one from the Crystallography Open Database", "before_relaxation": {"space_group": "Fd-3m", "origin_choice": 2, "cell": {"a": 11.328}, "sites": [["Ti", "16c", 0, 0, 0], ["Ti", "48f", 0.437, 0.125, 0.125], ["Ni", "32e", 0.209, 0.209, 0.209], ["O", "16d", 0.5, 0.5, 0.5]]}}, "measured": ["Measured at an unlisted temperature: a = 11.328 Å (Transactions of the Metallurgical Society of AIME 227, 674, 1963; COD 1527849). The relaxed volume is 3.3% smaller. In the measured cell, the relaxed fractional coordinates put every atom within 0.06 Å of its measured place. One Ni atom's 3 nearest Ni in the measured crystal lie at a mean of 2.69 Å, and in the relaxed one the same atoms lie at a mean of 2.75 Å. Either the calculation or the measurement may be at fault, since published coordinates are often much less sure than the cell."], "notes_on_the_results": {"notes": ["Relaxed Ti₄Ni₂O: space group Fd-3m, 28 atoms in the primitive cell, 12.55 Å³ per atom, 6.14 g/cm³", "Neighbours: Ti1 has 6 Ni at 2.45 Å and 6 Ti at 2.93 Å [icosahedron]. Ti2 has 2 O at 2.08 Å (144° apart), 4 Ni (2 at 2.60 and 2 at 2.92 Å) and 10 Ti (4 at 2.90, 2 at 2.93 and 4 at 3.00 Å). Ni has 9 Ti (3 at 2.45, 3 at 2.60 and 3 at 2.92 Å) and 3 Ni at 2.75 Å. O has 6 Ti at 2.08 Å [OTi₆ octahedron].", "Formation energy: −1.135 eV per atom, from ω-Ti (space group P6/mmm; vdW-DF-cx puts this form 14 meV per atom lower than hcp Ti), ferromagnetic fcc Ni (space group Fm-3m) and O₂ molecules.", "Magnetism: undecided, since the lowest states are too close to rank with confidence. One has no moments, and the results here are for another, which is ferromagnetic, with a net moment of 0.38 μB per formula unit (μ₀M = 0.051 T). The pairs that O bridges at over 140° are Ti–O–Ti at 4.17 Å (180°). The moments within atomic spheres, whose radii are about 0.4 of each atom's shortest bond and so grow with it, are Ti2 0.06, Ni 0.04 μB. DFT often gives a metal weak moments that the real one lacks, so these may not be real.", "No state is clearly lower than this one, of those found from eight collinear starts. On the structure relaxed from parallel spins, rougher runs with fewer k-points give the states these energies in meV per magnetic atom: parallel, 0; no moments, +0.1. With the full k-points, and relaxed only where that promised a gain, the best other state lies within 0.1 meV per magnetic atom of it. One rougher run, whose opposed spins are slight within the atomic spheres, ended 1.1 meV per magnetic atom below parallel spins, and isn't counted among the other states. The atoms that count as magnetic here are 3/4 of the Ti and all of the Ni.", "Band gap (vdW-DF-cx): none, so it is a metal. The density of states at the Fermi level, averaged over about 0.1 eV, is 1.29 per eV per atom. Its spin polarisation is 19%, in favour of the majority spin."]}, "run_times": {"this_calculation": ["VASP, vdW-DF-cx single point, 11 runs: from 82 s (28 atoms, 16 k-points, spin-polarised, light settings) to 88 min (56 atoms, 32 k-points, spin-polarised, light settings) on 32 vCPUs, summing to 2.5 h.", "The learned potential PET-OMat, finite-difference Hessian to precondition DFT's relaxation (28 atoms): 11 s on 4 vCPUs (AMD EPYC).", "VASP, vdW-DF-cx relaxation (28 atoms, 4×4×4 k-mesh, spin-polarised, 4 steps): 30 min on 32 vCPUs (AMD EPYC).", "VASP, vdW-DF-cx single point with band energies (28 atoms, 5×5×5 k-mesh, bands at 32 k-points, spin-polarised): 28 min on 32 vCPUs (AMD EPYC).", "Together these used 110 vCPU-hours."]}}